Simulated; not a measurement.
{"formula": "Gd3Ni2", "space_group": "C2/m", "property": "Bader charges", "method": {"name": "r²SCAN, with Bader's analysis of the density", "program": "our DFT code", "known_error": "In our tests on over 100 crystals, our DFT code's and VASP's mean charges of an element differed by 0.01 e in the median, and by about 0.3 e at most, in perchlorates, where our DFT code's match a calculation with all the electrons."}, "notes": ["Sites are numbered by element in the order of the structure's list, and are given only where an element's atoms differ by 0.05 e or more.", "A Bader charge is not an oxidation state: in a salt it's usually smaller, and in an alloy it also counts how the atoms share the space.", "Our own script averages the atoms' charges, and gives any maximum of the density on a bond between two like atoms of a non-metal or metalloid to those atoms.", "Electrons between the atoms, as in an electride, count as an atom's unless the density has a maximum there.", "The remaining notes are on the crystal's structure and ground state.", "r²SCAN can choose the wrong magnetic order in a metal."], "caution": "The crystal's structure or ground state is in some doubt; see the notes after the results.", "structure": {"cell": {"a": 13.396, "b": 3.721, "c": 9.722, "beta": 107.96}, "sites": [["Gd", "4i", 0.1005, 0, 0.1772], ["Gd", "4i", 0.357, 0, 0.1305], ["Gd", "4i", 0.3682, 0, 0.4992], ["Ni", "4i", 0.0371, 0, 0.6394], ["Ni", "4i", 0.2399, 0, 0.727]], "relaxed_in": "r²SCAN", "starting_structure": "a measured one from the Crystallography Open Database"}, "values": {"mean_charges_e": {"Gd": 0.97, "Ni": -1.46}, "charges_of_unlike_sites_e": {"Gd1": 0.72, "Gd2": 0.95, "Gd3": 1.26, "Ni1": -1.31, "Ni2": -1.62}, "mean_basin_volumes_Å3": {"Gd": 23.2, "Ni": 22.9}}, "ground_state": {"method": "r²SCAN", "program": "our DFT code", "energy_above_hull_meV_per_atom": 0, "magnetic_order": "ferromagnetic"}, "notes_on_the_results": {"notes": ["The remaining notes are on the crystal's structure and ground state.", "Learned potentials relaxed some other structures of this formula and put them higher, and DFT didn't calculate them, so one may still be lower."]}, "run_times": {"this_property": ["Our DFT code, r²SCAN single point with Bader charges (10 atoms, 640 k-points, spin-polarised): 1.8 min on 16 vCPUs (AMD EPYC)."]}}